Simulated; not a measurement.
{"material": "amorphous Fe₆₇B₂₈Hf₅", "nominal_atomic_percent": {"B": 28.0, "Fe": 67.0, "Hf": 5.0}, "how_its_cells_were_made": "The learned potential PET-OMat-S 1.0 cooled 4 melts of about 100 atoms (starting temperature 2500 K) at 68 to 70 K/ps, with its pressure corrected to DFT's, to 45% of their starting temperature, and then to 300 K in a few ps. VASP, in r²SCAN at one k-point, with collinear spin from a ferromagnetic start, then relaxed each glass's atoms and volume at 0 K. So fast a quench leaves more disorder than a real glass has, and the composition may really crystallise or unmix.", "cell": "Number 2 of 4. One cell's values scatter about the glass's.", "atoms_in_the_cell": {"B": 28, "Fe": 67, "Hf": 5}, "structure": {"method": "A learned potential's quench, relaxed in r²SCAN by VASP.", "cubic_cell_side_angstrom": 10.129, "positions_angstrom": {"B": [[2.51, 5.33, 2.41], [0.06, 7.55, 6.1], [7.13, 9.89, 5.72], [7.82, 9.18, 7.17], [4.64, 8.07, 9.45], [6.08, 2.5, 7.9], [6.74, 3.97, 7.35], [0.7, 3.16, 3.88], [9.82, 4.53, 4.52], [0.12, 5.2, 0.37], [5.26, 1.2, 3.67], [6.43, 8.86, 4.38], [7.02, 9.88, 1.36], [7.45, 6.5, 5.63], [10.06, 3.7, 7.66], [7.49, 6.47, 1.99], [1.0, 8.17, 0.98], [5.95, 5.89, 1.35], [5.05, 1.62, 9.02], [4.29, 1.86, 4.96], [2.17, 8.99, 3.93], [5.0, 7.14, 7.89], [0.84, 0.89, 6.12], [2.67, 5.39, 6.54], [3.31, 4.97, 9.59], [2.28, 1.24, 7.1], [7.73, 2.89, 1.35], [1.79, 1.86, 10.1]], "Fe": [[0.5, 9.22, 5.05], [8.94, 0.59, 6.32], [6.11, 6.95, 3.59], [2.79, 9.93, 5.72], [1.8, 4.95, 4.67], [8.85, 4.98, 8.67], [10.1, 6.68, 4.31], [6.32, 0.45, 7.6], [8.87, 0.8, 1.66], [3.01, 0.55, 8.99], [6.18, 8.03, 6.31], [4.07, 5.65, 3.74], [8.27, 2.51, 7.76], [6.07, 4.99, 5.28], [5.16, 9.91, 0.04], [2.83, 6.72, 8.17], [0.75, 0.08, 0.22], [6.55, 4.31, 2.6], [4.11, 7.3, 1.75], [2.68, 3.4, 3.09], [8.4, 8.27, 5.15], [5.39, 9.55, 2.67], [8.76, 8.74, 0.4], [9.65, 6.84, 1.73], [1.14, 1.76, 2.12], [6.5, 1.65, 2.17], [8.44, 4.8, 1.23], [4.2, 4.66, 1.37], [4.35, 6.52, 5.99], [4.9, 3.15, 3.48], [9.93, 2.86, 5.8], [1.87, 7.21, 2.97], [5.14, 0.04, 5.39], [8.68, 7.34, 7.52], [6.28, 7.95, 1.02], [0.24, 9.2, 2.65], [2.69, 9.39, 1.82], [6.65, 5.96, 7.6], [7.04, 1.29, 9.89], [4.95, 6.15, 9.69], [7.67, 6.51, 9.91], [3.19, 0.71, 3.57], [4.1, 9.0, 7.55], [0.49, 4.75, 2.5], [0.63, 1.7, 8.14], [4.22, 1.8, 7.0], [7.99, 8.39, 2.78], [1.33, 4.8, 8.82], [8.82, 0.14, 8.75], [6.62, 8.4, 8.74], [2.66, 8.41, 9.81], [2.14, 2.17, 5.05], [1.98, 3.44, 7.01], [8.82, 3.04, 3.1], [3.95, 3.86, 5.52], [8.18, 5.6, 3.79], [10.0, 1.15, 4.11], [4.1, 8.27, 4.22], [3.27, 2.95, 9.02], [1.97, 6.27, 0.64], [7.66, 0.38, 3.81], [0.54, 5.69, 6.75], [4.49, 4.71, 7.68], [2.15, 7.37, 5.59], [8.45, 4.74, 6.18], [0.19, 7.07, 9.35], [2.0, 3.83, 0.78]], "Hf": [[9.67, 2.82, 0.02], [6.8, 2.39, 5.38], [1.05, 9.08, 7.71], [6.33, 3.91, 9.83], [3.96, 1.8, 1.26]]}}, "density": {"method": "The volume that VASP's r²SCAN gave after the learned potential's quench.", "known_error": "Against 31 measured amorphous metals it was 3% high on average, and its root-mean-square error in a change was 9%.", "g_per_cm3": 7.89}}